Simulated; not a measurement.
{"material": "TaCr₂ on α-Ga₂O₃(0001)", "family": "contacts to zinc oxide and gallium oxide", "design": {"semiconductor": "alpha-Ga2O3", "face": "(0001)", "contact": "TaCr2"}, "name": "TaCr₂ on α-Ga₂O₃(0001)", "semiconductor": "alpha-Ga2O3", "semiconductor_face": "(0001)", "contact": "TaCr2", "contact_structure": "relaxed from COD 1527318", "contact_space_group": "P6_3/mmc", "spin": "none, so any magnetic order is left out", "terminating_element": null, "segregated_element": null, "method": "Periodic cells of alternating semiconductor and contact, each with two interfaces and its own orientation of the contact, which takes the strain. The learned potential PET-MAD chose each cell's endings and arrangement. Our DFT code then relaxed all but the semiconductor's middle in r²SCAN (PAW, 480 eV). A barrier joins r²SCAN's Fermi level to the bulk's HSE06 band edges through the electrostatic potential in that middle, with spin–orbit coupling in the valence edge. It and the interface energy are means of the cell's two interfaces. The interface energy is against the bulk semiconductor and the strained contact, whose strain energy is the learned potential's, at the chemical potentials given, which are in the middle of any range that is left free, and against the pure element for any added atoms. That with no reservoir has each cell at the potentials that favour it least, of those that the two crystals allow. A relaxation has settled once its forces are under 0.12 eV/Å and the next step promises under 0.03 eV, or once they are under 0.35 eV/Å and two steps have gained under 0.03 eV.", "check_against_measurements": {"summary": "This method failed its comparison with measurements on such contacts. Against published electron barriers of 28 contacts on ZnO and β-Ga₂O₃, it was 0.57 eV off (root mean square), and 0.28 eV too low on average. The difference between two contacts was 0.75 eV off, which is worse than the 0.25 eV of predicting none, as it makes barriers vary with the metal far more than measured ones do. Compounds and interface energies are unchecked. That comparison came before the search was made to favour stoichiometric faces, and a rerun of most of its cases was still worse than predicting none. The calculated gaps of ZnO and β-Ga₂O₃ are only 2.50 and 4.19 eV, against a measured 3.35 (as quoted in Allen's thesis, University of Canterbury, 2008) and 4.88 (as quoted by Mock et al., Physical Review B 96, 245205, 2017), so hole barriers are probably too low. So these values are this method's, and aren't known to be a real contact's.", "properties": {}}, "notes": ["every interface is clean and at 0 K; the search lets the outer 3 to 4 Å of each crystal mix, which for a reactive metal can take up most or all of the contact, as that may be only 11 Å thick", "the search is short and can miss the lowest arrangement, and the barriers have no image lowering or band bending", "the k-mesh is shifted to leave out the zone's centre, so states at a band's very edge aren't sampled; a negative barrier means that the Fermi level lies in the band, and its size is rough", "VASP supplied the band edges' small steps from the k-mesh to the true extrema, and the spin–orbit shift", "in choosing the cells, any more or less O than a stoichiometric face has was priced at whichever end of the semiconductor's range of chemical potentials favours it least"], "caution": "Some of these results are doubtful; see the notes after them.", "electron_barrier_eV": 0.3, "hole_barrier_eV": 4.33, "hse06_band_gap_eV": 4.62, "interface_energy_J_per_m2": -1.74, "interface_energy_with_no_reservoir_J_per_m2": 0.76, "values_are": "means over the cells", "cells_without_a_result": 0, "barrier_standard_error_eV": 1.21, "barrier_standard_error_is": "from the difference between a cell's two interfaces", "chemical_potentials_against_the_elements_eV": {"Ga": -2.59, "O": -1.72, "Ta": -0.16, "Cr": -0.08}, "cells": [{"contact_face": "(0001)", "contact_strains_percent": [2.4, 2.4], "area_angstrom2": 43.0, "formula": "Cr34Ga39O66Ta20", "electron_barrier_eV": 0.3, "hole_barrier_eV": 4.33, "interface_energy_J_per_m2": -1.74, "rough_electron_barriers_at_the_semiconductors_upper_and_lower_faces_from_the_field_in_its_middle_eV": [-0.91, 1.51], "k_mesh": [6, 4, 1], "largest_force_eV_per_angstrom": 0.084, "relaxation_settled": true, "thickest_mixed_layer_angstrom": 0.0, "contact_atoms": 54, "contact_atoms_over_3.6_angstrom_from_the_semiconductors": 34, "structure_from_the_learned_potential": {"lattice_angstrom": [[4.984, 0.0, 0.0], [0.0, 8.633, 0.0], [1.917, -0.325, 41.304]], "species": ["Cr", "Cr", "Cr", "Cr", "Cr", "Cr", "Ta", "Ta", "Cr", "Cr", "Ta", "Ta", "O", "O", "O", "O", "O", "O", "Ga", "Ga", "Ga", "O", "O", "O", "O", "O", "O", "Ga", "Ga", "Ga", "Ga", "O", "O", "O", "O", "O", "O", "Ga", "Ga", "Ga", "Ga", "O", "O", "O", "O", "O", "O", "Ga", "Ga", "Ga", "Ga", "O", "O", "O", "O", "O", "O", "Ga", "Ga", "Ga", "Ga", "O", "O", "O", "O", "O", "O", "Ga", "Ga", "Ga", "Ga", "O", "O", "O", "O", "O", "O", "Ga", "Ga", "Ga", "Ga", "O", "O", "O", "O", "O", "O", "Ga", "Ga", "Ga", "Ga", "O", "O", "O", "O", "O", "O", "Ga", "Ga", "Ga", "Ga", "O", "O", "O", "O", "O", "O", "Ga", "Ga", "Ga", "Ga", "O", "O", "O", "O", "O", "O", "Ta", "Ta", "Cr", "Cr", "Ta", "Ta", "Cr", "Cr", "Cr", "Cr", "Cr", "Cr", "Ta", "Ta", "Cr", "Cr", "Ta", "Ta", "Cr", "Cr", "Cr", "Cr", "Cr", "Cr", "Ta", "Ta", "Cr", "Cr", "Ta", "Ta", "Cr", "Cr", "Cr", "Cr", "Cr", "Cr", "Ta", "Ta", "Cr", "Cr", "Ta", "Ta"], "cartesian_positions_angstrom": [[2.458, 5.625, -14.723], [3.68, 3.478, -14.711], [1.226, 3.485, -14.703], [1.183, 7.819, -14.675], [3.703, 7.827, -14.666], [4.941, 1.307, -14.662], [4.946, 5.643, -13.151], [2.438, 1.315, -12.909], [4.94, 2.762, -12.716], [2.438, 7.086, -12.703], [2.475, 4.189, -12.437], [4.921, 8.54, -12.365], [3.354, 2.678, -11.532], [0.695, 4.296, -11.517], [3.459, 5.7, -11.528], [0.773, 6.923, -11.509], [0.778, 1.466, -11.447], [3.15, 8.382, -11.365], [0.059, 5.642, -10.18], [0.066, 2.607, -9.659], [2.594, 7.419, -9.661], [1.691, 5.793, -9.185], [4.266, 4.29, -9.113], [4.288, 6.993, -9.002], [1.753, 2.828, -9.01], [4.05, 1.27, -8.991], [1.644, 0.11, -8.935], [2.513, 4.32, -8.198], [0.023, 8.606, -8.039], [2.502, 1.456, -7.774], [4.958, 5.752, -7.358], [3.204, 5.633, -6.79], [3.265, 3.011, -6.799], [3.47, 8.617, -6.755], [0.976, 4.314, -6.775], [0.771, 7.29, -6.711], [0.8, 1.308, -6.72], [-0.005, 2.846, -5.925], [2.502, 7.225, -5.868], [4.983, 0.029, -5.278], [2.493, 4.29, -5.312], [1.735, 8.5, -4.482], [4.217, 1.58, -4.492], [1.509, 2.873, -4.502], [4.237, 4.2, -4.53], [1.739, 5.874, -4.513], [4.016, 7.193, -4.506], [2.492, 1.439, -3.657], [0.0, 5.755, -3.657], [0.0, 2.878, -3.064], [2.492, 7.194, -3.064], [0.757, 4.445, -2.24], [3.249, 2.75, -2.24], [0.979, 1.439, -2.24], [3.249, 0.128, -2.24], [0.757, 7.066, -2.24], [3.471, 5.755, -2.24], [2.492, 4.316, -1.417], [0.0, 0.0, -1.417], [2.492, 1.439, -0.823], [0.0, 5.755, -0.823], [4.228, 1.311, 0.0], [1.736, 3.006, 0.0], [4.005, 4.316, 0.0], [1.736, 5.627, 0.0], [4.228, 7.322, 0.0], [1.513, 8.633, 0.0], [0.0, 2.878, 0.823], [2.492, 7.194, 0.823], [2.492, 4.316, 1.417], [4.984, 8.633, 1.417], [3.249, 5.884, 2.24], [0.757, 4.188, 2.24], [3.471, 2.878, 2.24], [0.757, 1.567, 2.24], [3.249, 8.505, 2.24], [0.979, 7.194, 2.24], [0.0, 5.755, 3.064], [2.492, 1.439, 3.064], [0.0, 2.878, 3.657], [2.492, 7.194, 3.657], [1.728, 2.745, 4.531], [4.236, 4.438, 4.529], [1.52, 5.768, 4.539], [4.22, 7.062, 4.532], [1.744, 0.122, 4.529], [4.012, 1.452, 4.539], [2.494, 4.315, 5.291], [4.986, 8.631, 5.291], [0.003, 5.756, 5.893], [2.496, 1.44, 5.893], [3.46, 0.007, 6.78], [0.967, 4.324, 6.78], [3.234, 3.014, 6.792], [0.781, 1.306, 6.793], [3.273, 5.623, 6.793], [0.742, 7.331, 6.791], [4.98, 2.871, 7.508], [2.488, 7.188, 7.508], [2.486, 4.332, 8.141], [4.978, 0.016, 8.141], [4.198, 1.563, 8.98], [1.705, 5.88, 8.98], [1.506, 2.933, 9.055], [3.998, 7.25, 9.055], [4.21, 4.215, 9.109], [1.718, 8.531, 9.109], [2.436, 1.487, 9.83], [4.928, 5.804, 9.83], [4.949, 2.864, 10.324], [2.457, 7.181, 10.324], [3.434, 5.763, 11.287], [0.942, 1.446, 11.287], [0.876, 6.642, 11.299], [3.368, 2.326, 11.299], [0.651, 3.973, 11.771], [3.143, 8.289, 11.772], [4.44, 1.004, 12.666], [1.948, 5.32, 12.666], [1.942, 2.564, 12.797], [4.434, 6.881, 12.797], [1.952, 8.206, 13.53], [4.444, 3.89, 13.53], [3.139, 1.723, 14.907], [0.647, 6.04, 14.907], [0.635, 1.72, 14.92], [3.127, 6.036, 14.92], [1.887, 3.892, 14.949], [4.379, 8.209, 14.949], [4.372, 3.879, 16.424], [1.88, 8.196, 16.425], [1.879, 2.44, 16.832], [4.371, 6.756, 16.832], [4.368, 1.002, 17.348], [1.876, 5.319, 17.347], [4.367, 5.304, 18.832], [1.875, 0.987, 18.835], [3.136, 3.168, 18.836], [0.643, 7.485, 18.838], [0.618, 3.168, 18.837], [3.11, 7.485, 18.839], [4.37, 1.001, 20.328], [1.877, 5.319, 20.324], [1.877, 2.439, 20.783], [4.369, 6.757, 20.784], [4.369, 3.879, 21.242], [1.877, 8.196, 21.25], [3.141, 1.708, 22.748], [0.646, 6.032, 22.737], [0.613, 1.709, 22.748], [3.11, 6.032, 22.737], [4.368, 8.215, 22.753], [1.876, 3.893, 22.735], [4.369, 3.874, 24.201], [1.876, 8.199, 24.225], [1.879, 2.436, 24.717], [4.369, 6.759, 24.723], [4.369, 0.997, 25.228], [1.877, 5.323, 25.158]]}, "structure_relaxed_in_r2scan": {"lattice_angstrom": [[4.984, 0.0, 0.0], [0.0, 8.633, 0.0], [1.902, -0.308, 41.266]], "species": ["Cr", "Cr", "Cr", "Cr", "Cr", "Cr", "Ta", "Ta", "Cr", "Cr", "Ta", "Ta", "O", "O", "O", "O", "O", "O", "Ga", "Ga", "Ga", "O", "O", "O", "O", "O", "O", "Ga", "Ga", "Ga", "Ga", "O", "O", "O", "O", "O", "O", "Ga", "Ga", "Ga", "Ga", "O", "O", "O", "O", "O", "O", "Ga", "Ga", "Ga", "Ga", "O", "O", "O", "O", "O", "O", "Ga", "Ga", "Ga", "Ga", "O", "O", "O", "O", "O", "O", "Ga", "Ga", "Ga", "Ga", "O", "O", "O", "O", "O", "O", "Ga", "Ga", "Ga", "Ga", "O", "O", "O", "O", "O", "O", "Ga", "Ga", "Ga", "Ga", "O", "O", "O", "O", "O", "O", "Ga", "Ga", "Ga", "Ga", "O", "O", "O", "O", "O", "O", "Ga", "Ga", "Ga", "Ga", "O", "O", "O", "O", "O", "O", "Ta", "Ta", "Cr", "Cr", "Ta", "Ta", "Cr", "Cr", "Cr", "Cr", "Cr", "Cr", "Ta", "Ta", "Cr", "Cr", "Ta", "Ta", "Cr", "Cr", "Cr", "Cr", "Cr", "Cr", "Ta", "Ta", "Cr", "Cr", "Ta", "Ta", "Cr", "Cr", "Cr", "Cr", "Cr", "Cr", "Ta", "Ta", "Cr", "Cr", "Ta", "Ta"], "cartesian_positions_angstrom": [[2.483, 5.625, -14.668], [3.687, 3.48, -14.659], [1.222, 3.509, -14.661], [1.206, 7.803, -14.638], [3.709, 7.842, -14.62], [4.971, 1.322, -14.624], [4.958, 5.664, -13.114], [2.464, 1.351, -12.83], [4.981, 2.788, -12.664], [2.446, 7.123, -12.653], [2.492, 4.206, -12.42], [4.946, 8.572, -12.367], [3.392, 2.712, -11.443], [0.705, 4.319, -11.455], [3.466, 5.733, -11.47], [0.8, 6.957, -11.436], [0.785, 1.493, -11.352], [3.169, 8.414, -11.311], [0.033, 5.662, -10.183], [0.049, 2.602, -9.76], [2.562, 7.418, -9.709], [1.632, 5.809, -9.087], [4.271, 4.317, -9.047], [4.249, 7.006, -8.966], [1.698, 2.83, -8.944], [4.061, 1.319, -8.915], [1.652, 0.082, -8.869], [2.51, 4.316, -8.196], [0.005, 8.603, -8.034], [2.488, 1.462, -7.778], [4.97, 5.738, -7.43], [3.224, 5.622, -6.748], [3.249, 3.009, -6.75], [3.471, 8.624, -6.707], [0.972, 4.329, -6.712], [0.748, 7.274, -6.67], [0.8, 1.295, -6.67], [-0.006, 2.849, -5.936], [2.498, 7.212, -5.884], [4.981, 0.022, -5.285], [2.492, 4.29, -5.322], [1.731, 8.493, -4.449], [4.223, 1.575, -4.458], [1.51, 2.879, -4.463], [4.226, 4.192, -4.482], [1.746, 5.872, -4.472], [4.008, 7.197, -4.464], [2.492, 1.439, -3.657], [0.0, 5.755, -3.657], [0.0, 2.878, -3.064], [2.492, 7.194, -3.064], [0.757, 4.445, -2.24], [3.249, 2.75, -2.24], [0.979, 1.439, -2.24], [3.249, 0.128, -2.24], [0.757, 7.066, -2.24], [3.471, 5.755, -2.24], [2.492, 4.316, -1.417], [0.0, 0.0, -1.417], [2.492, 1.439, -0.823], [0.0, 5.755, -0.823], [4.228, 1.311, 0.0], [1.736, 3.006, 0.0], [4.005, 4.316, 0.0], [1.736, 5.627, 0.0], [4.228, 7.322, 0.0], [1.513, 8.633, 0.0], [0.0, 2.878, 0.823], [2.492, 7.194, 0.823], [2.492, 4.316, 1.417], [4.984, 8.633, 1.417], [3.249, 5.884, 2.24], [0.757, 4.188, 2.24], [3.471, 2.878, 2.24], [0.757, 1.567, 2.24], [3.249, 8.505, 2.24], [0.979, 7.194, 2.24], [0.0, 5.755, 3.064], [2.492, 1.439, 3.064], [0.0, 2.878, 3.657], [2.492, 7.194, 3.657], [1.736, 2.743, 4.496], [4.23, 4.442, 4.493], [1.517, 5.757, 4.502], [4.228, 7.06, 4.496], [1.738, 0.125, 4.494], [4.009, 1.44, 4.502], [2.494, 4.31, 5.306], [4.986, 8.627, 5.306], [0.006, 5.749, 5.903], [2.498, 1.433, 5.903], [3.466, -0.013, 6.73], [0.974, 4.304, 6.73], [3.248, 3.009, 6.744], [0.77, 1.297, 6.746], [3.262, 5.614, 6.745], [0.755, 7.326, 6.744], [4.986, 2.862, 7.531], [2.493, 7.178, 7.531], [2.49, 4.313, 8.156], [4.982, -0.003, 8.156], [4.194, 1.542, 8.941], [1.702, 5.859, 8.94], [1.513, 2.894, 8.994], [4.005, 7.211, 8.994], [4.23, 4.185, 9.04], [1.738, 8.502, 9.04], [2.428, 1.456, 9.864], [4.92, 5.772, 9.864], [4.949, 2.842, 10.318], [2.457, 7.158, 10.319], [3.458, 5.758, 11.234], [0.966, 1.441, 11.234], [0.884, 6.65, 11.277], [3.376, 2.334, 11.278], [0.679, 3.963, 11.704], [3.17, 8.28, 11.705], [4.431, 1.003, 12.673], [1.939, 5.32, 12.672], [1.893, 2.558, 12.746], [4.385, 6.873, 12.746], [1.976, 8.216, 13.544], [4.468, 3.899, 13.544], [3.141, 1.764, 14.9], [0.648, 6.081, 14.898], [0.635, 1.719, 14.921], [3.127, 6.035, 14.92], [1.886, 3.911, 14.946], [4.378, 8.228, 14.947], [4.352, 3.902, 16.414], [1.86, 8.22, 16.415], [1.874, 2.464, 16.864], [4.367, 6.781, 16.863], [4.35, 1.027, 17.363], [1.858, 5.345, 17.359], [4.357, 5.321, 18.834], [1.865, 1.003, 18.836], [3.132, 3.194, 18.838], [0.641, 7.512, 18.84], [0.6, 3.193, 18.84], [3.093, 7.511, 18.843], [4.362, 1.018, 20.324], [1.869, 5.34, 20.316], [1.869, 2.456, 20.785], [4.36, 6.774, 20.786], [4.36, 3.89, 21.255], [1.868, 8.211, 21.269], [3.136, 1.718, 22.753], [0.642, 6.041, 22.743], [0.598, 1.718, 22.752], [3.094, 6.039, 22.741], [4.361, 8.235, 22.76], [1.869, 3.911, 22.741], [4.363, 3.89, 24.223], [1.867, 8.215, 24.256], [1.873, 2.45, 24.729], [4.364, 6.78, 24.727], [4.362, 1.023, 25.24], [1.87, 5.34, 25.173]]}}], "notes_on_the_results": {"notes": ["in cell 1 the two interfaces together hold much more O than the semiconductor's formula gives, as the search could add and remove atoms; a real contact with less O to draw on could have another barrier", "at electron barriers under 0.27 eV the Fermi level is inside r²SCAN's own conduction band, whose electrons may hold the barrier up", "a negative interface energy may mean that the two crystals gain by reacting, or may come from where a free chemical potential was put in its range. The barrier is that of the arrangements found, and another search could give a different one", "the search could add or remove atoms at the chemical potentials given, as if from a reservoir, and the interface energy includes what that gained; had the two crystals been their only source, with pure elements left over, the same cells would give 0.76 J/m², or less if those elements reacted in turn"]}, "run_times": ["structure search with the learned potential PET-MAD (159 atoms): 1,144 s on 16 vCPUs (AMD EPYC).", "r²SCAN relaxation in our DFT code (159 atoms): 320 s on 16 vCPUs (AMD EPYC).", "r²SCAN single point in our DFT code (159 atoms): 1,358 s on 16 vCPUs (Intel Xeon)."]}